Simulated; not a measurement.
{"formula": "C9H12BNO4", "space_group": "P2_1", "property": "refractive index and optical absorption", "method": {"name": "r²SCAN+rVV10 by independent particles, moved to HSE06's gap, without excitons, local fields, phonons or spin–orbit coupling", "program": "dft", "known_error": "In our tests on three crystals of molecules or rare-gas atoms the refractive index was 6 to 9% too high, partly because their relaxed cells are denser than the measured ones."}, "notes": ["Local fields, which are strong in a molecule or a molecular ion, would lower the index most along its bonds, and can halve the birefringence, though they hardly changed a carbonate's.", "The onsets rest on HSE06's gap, which is too narrow in such crystals, and leave out excitons, which lower a real edge and so take back much of that error, or reverse it. In our two tests, that gap lay 0.3 and 0.4 eV above the measured edge of absorption.", "Coordinates of k are in the reciprocal axes of the conventional cell.", "The remaining notes are on the crystal's structure and ground state.", "In a crystal of molecules, the gap in r²SCAN+rVV10 was typically 35 to 45% narrower than by G₀W₀ in our tests."], "values": {"refractive_index_at_long_wavelengths": 1.75, "electronic_permittivity": 3.08, "refractive_index_at_589_nm": 1.79, "refractive_index_at_589_nm_by_polarisation": {"along b": 1.65, "nearly perpendicular to the bc plane": 1.81, "at 9° from c": 1.91}, "birefringence_at_long_wavelengths": 0.229, "birefringence_at_589_nm": 0.261, "abbe_number": 27, "onset_of_direct_absorption_at_1_per_μm_eV": 4.83, "onset_above_band_gap_eV": 0.08, "onset_of_direct_absorption_at_10_per_μm_eV": 4.99, "direct_absorption_at_589_nm_per_μm": 0, "efficiency_of_an_ideal_solar_cell_0.5_μm_thick_by_direct_absorption_percent": 0.0}, "structure": {"cell": {"a": 5.253, "b": 7.122, "c": 12.051, "beta": 104.43}, "sites": [["C", "2a", 0.028, 0, 0.1178], ["C", "2a", 0.047, 0.0477, 0.4921], ["C", "2a", 0.0658, 0.9974, 0.0078], ["C", "2a", 0.1042, 0.0904, 0.376], ["C", "2a", 0.1586, 0.9016, 0.3259], ["C", "2a", 0.2044, 0.9102, 0.2081], ["C", "2a", 0.2826, 0.9058, 0.984], ["C", "2a", 0.4227, 0.8218, 0.1859], ["C", "2a", 0.4603, 0.8201, 0.0758], ["H", "2a", -0.0107, 0.8113, 0.3242], ["H", "2a", 0.0651, 0.6604, 0.6791], ["H", "2a", 0.0751, 0.5663, 0.0615], ["H", "2a", 0.1442, 0.5687, 0.8669], ["H", "2a", 0.1653, 0.993, 0.6983], ["H", "2a", 0.2985, 0.3424, 0.43], ["H", "2a", 0.3275, 0.8354, 0.3843], ["H", "2a", 0.3666, 0.2502, 0.9374], ["H", "2a", 0.3654, 0.2565, 0.311], ["H", "2a", 0.3557, 0.253, 0.1109], ["H", "2a", 0.4395, 0.2514, 0.7446], ["H", "2a", 0.5046, 0.1553, 0.4356], ["B", "2a", 0.312, 0.9019, 0.8576], ["O", "2a", 0.1243, 0.9849, 0.7748], ["O", "2a", 0.1904, 0.5189, 0.509], ["O", "2a", 0.2415, 0.0324, 0.5765], ["O", "2a", 0.4827, 0.3119, 0.1731], ["N", "2a", 0.3339, 0.2192, 0.3892]], "relaxed_in": "r²SCAN+rVV10", "starting_structure": "a measured one from the Crystallography Open Database"}, "ground_state": {"method": "r²SCAN+rVV10", "program": "dft", "energy_above_hull_meV_per_atom": 143, "magnetic_order": "none"}, "notes_on_the_results": {"notes": ["Every transition is moved up by 0.74 eV, which makes the least direct gap 4.83 eV, as in HSE06. The band gap in HSE06 is 4.75 eV, and without phonons nothing is absorbed between the two.", "The transition across r²SCAN+rVV10's least direct gap, at a point near k = (0.43, 0, 0.17), is weak: its Kane energy 2|p|²/m is 0.42 eV, as a mean over polarisations. The first transition at that point whose mean Kane energy is 1 eV or more lies 0.29 eV higher.", "Some polarisation reaches 1 per μm at 4.83 eV, and at 4.94 eV all of them do, a spread of 0.12 eV. The first polarisation lies at 50° from c and the last at 25° from a, 80° apart.", "Up to 12 eV, the mean ε₂, smoothed by 0.1 eV, has peaks of 4.8 at 5.3 eV, 2.2 at 7.5 eV, 0.98 at 8.3 eV and 1.9 at 9.6 eV.", "The remaining notes are on the crystal's structure and ground state.", "Its volume ends 6% smaller than in the measured structure from which it began. The calculation leaves out thermal and zero-point expansion."]}, "run_times": {"this_property": ["HSE06 single point with band energies (54 atoms, 16 k-points, bands at 7 k-points): 46 s on 16 vCPUs (Intel Xeon).", "r²SCAN+rVV10 single point with independent-particle optics (54 atoms, 40 k-points, 20-point k-mesh for the optics, 196 bands, k·p interpolation between the k-points): 39 s on 16 vCPUs (AMD EPYC).", "r²SCAN+rVV10 single point with independent-particle optics (54 atoms, 40 k-points, 1 k-point for the optics, 77 empty bands): 37 s on 16 vCPUs (AMD EPYC).", "Together these used 33 vCPU-minutes."]}}